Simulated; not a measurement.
{"formula": "LiTlRuCl6", "space_group": "P312", "property": "band gap", "method": {"name": "HSE06, without phonons or spin–orbit coupling", "program": "dft", "known_error": "In our one test on a magnet of a 4d or 5d metal HSE06's gap was about 2 eV wider than the measured one, and in 44 magnetic insulators of 3d metals it missed by 0.7 eV on average."}, "notes": ["Whether the gap is direct is judged in the zone of the magnetic cell, which is twice as large as the crystal's primitive cell and folds its bands.", "Spin–orbit coupling, which is left out, may change this gap.", "The remaining notes are on the crystal's structure and ground state.", "The magnetic orders were compared without spin–orbit coupling, which is strong on Ru, and can change which is lowest.", "r²SCAN+rVV10 can choose the wrong magnetic order, or give one to a crystal that really has none."], "values": {"band_gap_eV": 1.48, "gap_type": "indirect", "least_direct_gap_eV": 1.51, "band_gap_with_spin_orbit_eV": null}, "structure": {"cell": {"a": 6.333, "c": 6.661}, "sites": [["Li", "1a", 0, 0, 0], ["Tl", "1d", "1/3", "2/3", 0.5], ["Ru", "1e", "2/3", "1/3", 0], ["Cl", "6l", 0.3533, 0.0489, 0.7955]], "relaxed_in": "r²SCAN+rVV10", "starting_structure": "a calculated one from the Alexandria database"}, "ground_state": {"method": "r²SCAN+rVV10", "program": "dft", "energy_above_hull_meV_per_atom": 58, "band_gap_eV": 0.47, "band_gap_with_spin_orbit_eV": 0.38, "magnetic_order": "antiferromagnetic"}, "notes_on_the_results": {"notes": ["HSE06 with spin–orbit coupling isn't set up here for magnets. The change that the coupling makes in r²SCAN+rVV10 would leave a gap of 1.39 eV, but what it does to this partly filled shell there needn't hold in HSE06."]}, "run_times": {"this_property": ["HSE06 single point with band energies (18 atoms, 32 k-points, bands at 3 k-points, spin-polarised): 74 s on 16 vCPUs (AMD EPYC)."]}}